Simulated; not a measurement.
{"formula": "Ti6CS2", "space_group": "C2/m", "property": "electric field gradients and quadrupole couplings", "method": {"name": "r²SCAN", "program": "dft", "known_error": "In our tests on 74 crystals, 83 quadrupole couplings of various elements lay typically 10% from the measured ones, and within 25% four times in five, though small ones can be far off."}, "notes": ["The gradients are for atoms at rest. Vzz is the tensor's principal value of largest size. A coupling is the size of eQVzz/h, for the isotope's tabulated quadrupole moment Q (Stone, IAEA, INDC(NDS)-0833, 2021). A site's number counts its element's sites in the structure's order."], "caution": "Some of these results are doubtful; see the notes after them.", "structure": {"cell": {"a": 10.017, "b": 3.221, "c": 7.702, "beta": 90.9}, "sites": [["Ti", "4i", 0.0539, 0, 0.7377], ["Ti", "4i", 0.3554, 0, 0.5585], ["Ti", "4i", 0.365, 0, 0.9498], ["C", "2a", 0, 0, 0], ["S", "4i", 0.2545, 0, 0.2508]], "relaxed_in": "r²SCAN", "starting_structure": "a calculated one from the Alexandria database"}, "values": {"sites": {"Ti1": {"Vzz_1e21_V_per_m2": 6.44, "asymmetry": 0.88, "Vzz_axis": "at 82° to its shortest bond (to C)", "isotope": "49Ti", "quadrupole_coupling_size_MHz": 38.5, "highest_NQR_line_MHz": 7.56}, "Ti2": {"Vzz_1e21_V_per_m2": -1.7, "asymmetry": 0.38, "Vzz_axis": "along a", "isotope": "49Ti", "quadrupole_coupling_size_MHz": 10.2, "highest_NQR_line_MHz": 2.15}, "Ti3": {"Vzz_1e21_V_per_m2": 2.59, "asymmetry": 0.35, "Vzz_axis": "along c", "isotope": "49Ti", "quadrupole_coupling_size_MHz": 15.4, "highest_NQR_line_MHz": 3.27}, "C": {"Vzz_1e21_V_per_m2": -0.34, "asymmetry": 0.49}, "S": {"Vzz_1e21_V_per_m2": -2.83, "asymmetry": 0.26, "isotope": "33S", "quadrupole_coupling_size_MHz": 4.74, "highest_NQR_line_MHz": 2.4}}}, "ground_state": {"method": "r²SCAN", "program": "dft", "energy_above_hull_meV_per_atom": 10, "magnetic_order": "none"}, "notes_on_the_results": {"notes": ["At C and S, a coarser mesh of k-points may change the gradient by up to a quarter, or by 0.04 × 10²¹ V/m² where it is small.", "Where the asymmetry is near 1, Vzz's sign and axis say little."]}, "run_times": {"this_property": ["r²SCAN single point with electric field gradients, 2 runs (9 atoms): 15 s (1,600 k-points) and 35 s (3,402 k-points) on 16 vCPUs (AMD EPYC)."]}}